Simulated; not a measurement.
{"title": "Cl₂ breaking the Si–Ge back bond of (*Ge)₂SiCl₂, on Si₀.₅Ge₀.₅(100)-(2×1), with one Cl on each dimer atom (after 1 Cl₂), at site 4", "sort": "cleavage of a back bond", "process": "chemical etching, by neutral molecules or atoms in a vacuum, with no ions, light or solvent", "equation": "(*Ge)₂SiCl₂ + Cl₂(g) → (*Ge)SiCl₃ + *GeCl", "notation": "A star marks an atom that is bound to the rest of the solid, a dot a dangling bond, and (g) one molecule or atom in the gas.", "surface": "Si₀.₅Ge₀.₅(100)-(2×1), with one Cl on each dimer atom. The surface had already been through (*Ge)₂(*GeCl)SiCl + Cl₂(g) → (*Ge)₂SiCl₂ + *GeCl₂. Each earlier step gave the lowest such product that a search found, whatever its barrier.", "molecules": ["Cl₂, chlorine"], "series": [{"series": "A molecule breaks one of a surface atom's bonds (the proton's relay: none; the surface: Si₀.₅Ge₀.₅(100)-(2×1), with one Cl on each dimer atom; the site: 4; the bond: to *Ge (a back bond); the atom's end groups: Cl₂; the atom's bonds to the solid: 2; the earlier steps: 1 × Cl₂)", "what_changes": "the etchant", "here": "Cl₂"}, {"series": "A molecule breaks one of a surface atom's bonds (the etchant: Cl₂; the proton's relay: none; the atom's end groups: Cl₂; the atom's bonds to the solid: 2; the earlier steps: 1 × Cl₂; the kind of bond: one to the solid)", "what_changes": "the surface and its site, and where an atom has unlike bonds the one that breaks", "here": "Si₀.₅Ge₀.₅(100)-(2×1), with one Cl on each dimer atom; site 4; (*Ge)₂SiCl₂; bond to *Ge (a back bond)"}, {"series": "A molecule breaks one of a surface atom's bonds (the etchant: Cl₂; the proton's relay: none; the surface: Si₀.₅Ge₀.₅(100)-(2×1), with one Cl on each dimer atom; the site: 4; the atom's end groups at first: Cl; the kind of bond: one to the solid; the earlier steps' gas: Cl₂)", "what_changes": "the number of earlier steps on that atom, and where an atom has unlike bonds the one that breaks", "here": "1, (*Ge)₂SiCl₂, bond to *Ge (a back bond)"}, {"series": "A molecule breaks one of a surface atom's bonds (the etchant: X₂; the proton's relay: none; the surface: Si₀.₅Ge₀.₅(100)-(2×1), with one X on each dimer atom; the site: atom 53, (*Ge)₂SiX₂; the bond: to *Ge (a back bond); the atom's end groups: X₂; the atom's bonds to the solid: 2; the earlier steps: 1 × X₂)", "what_changes": "the halogen X", "here": "Cl"}], "method": {"slab": "The slab was cut from the bulk crystal, with 7 atomic layers and an H-capped back. The lowest 2 layers and their H are held. For this record DFT relaxed all but the 32 held atoms of the slab's 82 (Ge₂₈Si₂₈H₁₆Cl₁₀), in a periodic cell of 11.07 by 11.07 Å at 90° (1.22 nm²) that is 27.5 Å high. The cell's sides and the held atoms' places were set beforehand, with our DFT code, another plane-wave PAW code.", "dft": "Plane-wave PAW DFT in VASP 6.6.1, with a cutoff of 500 eV, a 2×2 mesh of k-points shifted from Γ by 0.5 and 0.5 of a step, Gaussian smearing of 0.01 eV and a dipole correction. Each gas is one molecule in a box, at the same cutoff. The PAW datasets are VASP's Cl_h, Ge_GW, Ge_d, H_GW and Si, whose projectors are applied in real space on slabs. Of an element's two, the one with the d shell as valence is for its atoms in the bonds that the search named, those that leave, those bound to N, O or F before the step, and a gas's. Structures were converged on r²SCAN+rVV10's own forces, to 0.03 eV/Å unless a doubt says otherwise, by our optimiser, in which a learned potential only chooses the next point. Each energy is then a single point from a fresh start, with its total moment held at a whole number. Where a closed shell on a slab had orbitals that polarise easily, or a narrow gap, a start with opposed moments was tried too, and a triplet if that won, if the gap was narrow or, in r²SCAN+rVV10, if one atom had filled and empty levels close together. A molecule with a small gap was tried at other total moments. Other methods began from r²SCAN+rVV10's moments, and on a slab kept an open shell's total. The lowest state is given, and that search can miss a lower one. The values in HSE06-D3(BJ), rev-vdW-DF2 and RPBE are such single points on r²SCAN+rVV10's structures, and not those methods' own minima or saddles. RPBE has no dispersion term, so can put a state that dispersion binds, as it does a large adsorbed molecule, far too high. Short launches in RPBE start each run, seed its spins, and print the charges of r²SCAN+rVV10's orbitals, which they then hold still. Their energies and forces, of which VASP can warn, aren't used. HSE06's exact exchange is on VASP's coarser grid (PRECFOCK = Fast), which by an estimate puts about 1% of such cases off by 0.02 to 0.05 eV, or over 10% of a small value.", "search": "Paths were searched with the potential PET-MAD (PET-MAD-S 1.6, learned from r²SCAN without spin), with D3(BJ) added. From 2 choices of reacting atoms it relaxed 97 poses with the bonds half made, tried to climb from 3 of them to saddles, and drove the bonds from 26 other starts, and found 5 paths, repeats included. 2 of the lowest paths were then tried in DFT. The record gives one that runs downhill from the gas if there is one, and otherwise the lowest, preferring those without side reactions. Each saddle has a negative curvature in DFT, and was followed down on both sides. A lower path, or another reaction altogether, may exist. Any barrier between the gas and the path's start wasn't searched for in DFT. Beside those counts, a second search from 24 new starts, with another learned potential, offered DFT no further path. Paths that begin after some other reaction were refused. That was so for 8 of the first search's tries, so another reaction may come first. The lowest product was also sought by a second search, from new starts.", "clusters": "A value “on a cluster” is the slab's in HSE06-D3(BJ), plus the named method's less HSE06-D3(BJ)'s on H12Cl4Ge5Si, which is cut from each structure around the reacting atoms, with H on its 12 cut bonds. A gas is its own cluster. Those runs are PySCF's, all-electron and scalar-relativistic (X2C), with density fitting and no counterpoise correction. The functionals are in x2c-TZVPPall with added diffuse functions, and the VV10 and rVV10 terms are evaluated on densities that were converged without them. Whatever the cluster leaves out, such as most of a molecule's binding by dispersion, stays the hybrid's. As a test of the cut, the change from r²SCAN+rVV10 to HSE06-D3(BJ) in the barrier differs by 0.02 eV between cluster and slab, or 3% of that value. In six steps of deposition, ωB97M-V's values on a cluster lay a mean 0.07 eV (6%) from its values on the whole slab in our DFT code, mostly binding more, and 0.19 eV (25%) for one adsorption.", "zero_point_terms": "They are harmonic, from the vibrations of 10 atoms at and around the reacting bonds, with all the others held. DFT's are from central differences of 0.03 Å, which soften the turning of an X–H, so that a free H₂'s or HF's reads up to about 200i cm⁻¹. "}, "known_errors": ["Where 17 saddles from the same search were set against experiments, mostly for small molecules on silicon and metals, r²SCAN+rVV10's energy from the gas was off by 0.38 eV on average (70% of their mean size), and too low in 16. Against seven measured activation energies of eliminations from silanes, halodisilanes and germanes in the gas, r²SCAN+rVV10 with zero-point terms was off by 0.18 eV on average (8%), and missed our mark on the changes between like reactions (0.28 eV off, or about 100% of their mean size). On those molecules ωB97M-V (7%) and CCSD(T) (5%) met our marks. The highest step of one atom's removal didn't predict the measured activation energies of eight whole etches of Si and SiO₂, and missed our mark. Three of those, all by halogens or their atoms, had a stage for which no path to a stable product was found, and the other five were off by 0.8 eV on average (about 80%). These checks, and any counts of repeated searches, are from calculations in our DFT code, another code. The quickest 26 of 28 steps that were searched afresh in both codes had the same sort of outcome, though in one a search found only a part of the path. Their r²SCAN+rVV10 barriers and other energies differed by a mean 0.018 eV (under 2%), and by at most 0.05 eV but for two reaction energies (0.13 and 0.28 eV), whose searches probably found different products. The other 2 weren't compared.", "In a random 44 steps with a whole barrier, a harder search from another seed moved that by a mean 0.04 eV (3%), and lowered no highest saddle by over 0.05 eV, but in two it found only a barrier 0.3 or 0.5 eV (5 or 48%) higher. Of eight with a partial or stray path, it lowered one by 1.05 eV (75% of those barriers' mean). Of 11 with no barrier, it gave a saddle in one. ", "Energies are electronic ones, extrapolated to no smearing, with no zero-point, thermal or entropy terms and no spin–orbit coupling. They hold for this slab and coverage, and the slab's size wasn't varied for this case.", "A surface that earlier steps prepared may not be in its lowest form. "], "doubts": ["In this step both of the molecule's halves form new bonds. A step in which one atom is taken and the rest escapes as a radical wasn't searched, and may be easier.", "The alloy is one random arrangement, with each layer half Ge and every dimer Si–Ge, whereas Ge gathers at a real face.", "Some of these results are doubtful; see the notes after them."], "reacting_bonds": {"mechanism_searched": "The reacting Si atom gains Cl, and the Ge atom from which it parts gains Cl.", "site_and_mechanism": "directly", "bonds_to_form": ["Si53–Cl83", "Ge46–Cl84"], "bonds_to_break": ["Cl83–Cl84", "Si53–Ge46"]}, "outcome": "One saddle was found on the path.", "values": [{"quantity": "barrier", "definition": "The energy of the saddle less that of the adsorbed complex. The path itself starts 0.05 eV above the latter, and no barrier between those two was calculated.", "eV": {"r²SCAN+rVV10": 0.51, "HSE06-D3(BJ)": 0.62, "rev-vdW-DF2": 0.42, "RPBE": 0.91, "ωB97M-V on a cluster": 0.83}, "agreement": "The slab's 3 methods with dispersion span 0.20 eV, or 39% of r²SCAN+rVV10's value.", "zero_point_term_to_add_eV": {"r²SCAN+rVV10": -0.01}}, {"quantity": "saddle's energy from the gas", "definition": "The energy of the saddle less that of the reactants apart. It's negative where the saddle lies below the gas's level.", "eV": {"r²SCAN+rVV10": 0.27, "HSE06-D3(BJ)": 0.38, "rev-vdW-DF2": 0.19, "RPBE": 1.13, "ωB97M-V on a cluster": 0.6}, "agreement": "The slab's 3 methods with dispersion agree on the sign, and span 0.19 eV, or 70% of r²SCAN+rVV10's value. RPBE, without dispersion, has the same sign as r²SCAN+rVV10.", "zero_point_term_to_add_eV": {"r²SCAN+rVV10": 0.01}}, {"quantity": "reverse barrier", "definition": "The energy of the saddle less that of the path's end.", "eV": {"r²SCAN+rVV10": 2.59, "HSE06-D3(BJ)": 2.53, "rev-vdW-DF2": 2.28, "RPBE": 2.2, "ωB97M-V on a cluster": 2.87}, "agreement": "The slab's 3 methods with dispersion span 0.31 eV, or 12% of r²SCAN+rVV10's value.", "zero_point_term_to_add_eV": {"r²SCAN+rVV10": -0.03}}, {"quantity": "largest rise", "definition": "Each method's own largest rise from one state to a later one, between the reactants and the products, among the states that it calculated. In r²SCAN+rVV10 it's from the adsorbed complex to the saddle.", "eV": {"r²SCAN+rVV10": 0.51, "HSE06-D3(BJ)": 0.62, "rev-vdW-DF2": 0.42, "RPBE": 1.13, "ωB97M-V on a cluster": 0.83}, "agreement": "The slab's 3 methods with dispersion span 0.20 eV, or 39% of r²SCAN+rVV10's value.", "zero_point_term_to_add_eV": {"r²SCAN+rVV10": -0.01}}, {"quantity": "adsorption energy", "definition": "The energy of the adsorbed complex less that of the reactants apart. It's negative where the gas binds, before it reacts. Only places near the reacting sites were searched.", "eV": {"r²SCAN+rVV10": -0.24, "HSE06-D3(BJ)": -0.24, "rev-vdW-DF2": -0.24, "RPBE": 0.22, "ωB97M-V on a cluster": -0.23}, "agreement": "The slab's 3 methods with dispersion agree on the sign, and span 0.00 eV, or 0% of r²SCAN+rVV10's value. RPBE, without dispersion, has the opposite sign to r²SCAN+rVV10.", "zero_point_term_to_add_eV": {"r²SCAN+rVV10": 0.02}}, {"quantity": "reaction energy", "definition": "The energy of the path's end less that of the reactants apart. It's negative where the step releases energy. The product is the minimum in which this path ends, and may not be the lowest.", "eV": {"r²SCAN+rVV10": -2.32, "HSE06-D3(BJ)": -2.15, "rev-vdW-DF2": -2.09, "RPBE": -1.07, "ωB97M-V on a cluster": -2.27}, "agreement": "The slab's 3 methods with dispersion agree on the sign, and span 0.23 eV, or 10% of r²SCAN+rVV10's value. RPBE, without dispersion, has the same sign as r²SCAN+rVV10.", "zero_point_term_to_add_eV": {"r²SCAN+rVV10": 0.04}}, {"quantity": "reaction energy to the lowest product found", "definition": "The same equation's energy, to the lowest product of a separate search over sites and conformers, which a learned potential proposed and DFT relaxed. No path to that product was calculated. This case's series take this value. Its route or site: directly. In it Ge45 is bonded to Cl84, Si40, Ge52 and Si37; Si53 is bonded to Cl83, Cl77, Cl81 and Ge46; Cl83 is bonded to Si53; Cl84 is bonded to Ge45.", "eV": {"r²SCAN+rVV10": -2.63, "HSE06-D3(BJ)": -2.49, "rev-vdW-DF2": -2.44, "RPBE": -1.45}, "agreement": "The slab's 3 methods with dispersion agree on the sign, and span 0.19 eV, or 7% of r²SCAN+rVV10's value. RPBE, without dispersion, has the same sign as r²SCAN+rVV10."}], "rate_constants": {"about": "log₁₀ of rates in s⁻¹ over one saddle at one site, by harmonic transition-state theory. Each takes its method's energies, and r²SCAN+rVV10's quantum vibrations of the atoms that the zero-point terms cover, with those under 50 cm⁻¹ raised to that. The spread is that of the methods with dispersion. It isn't the whole error, since tunnelling, other paths, anharmonic motion and the other atoms' entropy are left out. None is given where a barrier is too low for the theory, or from a molecule that the method binds by under 3kT. They haven't been checked against measurements, and aren't rates of growth or etching.", "tables": [{"of": "From the gas over the saddle. It's for a free site and an ideal gas at 1 Torr, and holds while adsorbed molecules mostly desorb again. None is given where they would mostly fill the site.", "rates": [{"celsius": 25, "log10_per_second": {"r²SCAN+rVV10": -3.1, "HSE06-D3(BJ)": -4.9, "rev-vdW-DF2": -1.6, "RPBE": -17.7, "ωB97M-V on a cluster": -8.6}, "spread_in_decades": 7.0}, {"celsius": 250, "log10_per_second": {"r²SCAN+rVV10": -0.8, "HSE06-D3(BJ)": -1.9, "rev-vdW-DF2": 0.0, "RPBE": -9.1, "ωB97M-V on a cluster": -4.0}, "spread_in_decades": 4.0}, {"celsius": 600, "log10_per_second": {"r²SCAN+rVV10": 0.5, "HSE06-D3(BJ)": -0.1, "rev-vdW-DF2": 1.0, "RPBE": -4.4, "ωB97M-V on a cluster": -1.3}, "spread_in_decades": 2.3}]}, {"of": "From the adsorbed complex over the saddle. The molecule can desorb instead, so this doesn't rank gases by how readily they react.", "rates": [{"celsius": 25, "log10_per_second": {"r²SCAN+rVV10": 3.4, "HSE06-D3(BJ)": 1.6, "rev-vdW-DF2": 4.9, "RPBE": null, "ωB97M-V on a cluster": -2.0}, "spread_in_decades": 6.9}, {"celsius": 250, "log10_per_second": {"r²SCAN+rVV10": 7.0, "HSE06-D3(BJ)": 6.0, "rev-vdW-DF2": 7.9, "RPBE": null, "ωB97M-V on a cluster": 4.0}, "spread_in_decades": 3.9}]}, {"of": "Backwards from the path's end over the saddle.", "rates": [{"celsius": 25, "log10_per_second": {"r²SCAN+rVV10": -30.2, "HSE06-D3(BJ)": -29.3, "rev-vdW-DF2": -25.0, "RPBE": -23.6, "ωB97M-V on a cluster": -35.0}, "spread_in_decades": 10.0}, {"celsius": 250, "log10_per_second": {"r²SCAN+rVV10": -11.5, "HSE06-D3(BJ)": -10.9, "rev-vdW-DF2": -8.4, "RPBE": -7.7, "ωB97M-V on a cluster": -14.2}, "spread_in_decades": 5.8}, {"celsius": 600, "log10_per_second": {"r²SCAN+rVV10": -1.5, "HSE06-D3(BJ)": -1.2, "rev-vdW-DF2": 0.3, "RPBE": 0.8, "ωB97M-V on a cluster": -3.1}, "spread_in_decades": 3.4}]}]}, "states": {"about": "All of these are r²SCAN+rVV10's, unless a key names another method. An atom's number is its place in the cell, and a bonded neighbour is any atom within about 1.3 times the sum of the covalent radii, which at a saddle can be a mere contact. Energies count from the surface before the step, with any arriving gas far away. An imaginary wavenumber is from DFT's curvature along a direction that the optimiser's model gave, so its size is roughly a lower limit. A slab's gap and edges are those of the whole thin slab at its k-points, surface states and underside included, so they aren't the material's own. Those points omit Γ, so they can overstate even the slab's gap, and serve only to compare states. Where a molecule has no bound empty level, its LUMO is a state of its box. The dipole is the whole cell's, and is positive where its positive end is on top. Bader's charges are left out where their basins were doubtful, and on a slab with covalent bonds between like atoms, where their signs can mislead. Hirshfeld's are on another scale, and are usually several times smaller. ", "in_order": [{"state": "the surface before the step", "is": "a minimum", "lengths_Å": {"Si53–Ge46": 2.43}, "bonded_neighbours_Å": {"Ge46": "Ge38 2.43, Ge54 2.46, Ge33 2.51, Si53 2.43", "Si53": "Cl77 2.03, Cl81 2.09, Ge45 2.37, Ge46 2.43"}, "hirshfeld_charges_e": {"Ge46": -0.01, "Si53": 0.18}, "gap_eV": {"r²SCAN+rVV10": 1.47, "HSE06-D3(BJ)": 1.89}, "band_edges_from_the_vacuum_eV": {"r²SCAN+rVV10": {"highest_filled": -6.29, "lowest_empty": -4.82}, "HSE06-D3(BJ)": {"highest_filled": -6.58, "lowest_empty": -4.69}}, "dipole_e_Å": -0.89}, {"state": "the arriving gas", "is": "a molecule of Cl₂", "lengths_Å": {"Cl83–Cl84": 1.99}, "bonded_neighbours_Å": {"Cl83": "Cl84 1.99", "Cl84": "Cl83 1.99"}, "hirshfeld_charges_e": {"Cl83": 0.0, "Cl84": 0.0}, "homo_lumo_gap_eV": {"r²SCAN+rVV10": 3.5, "HSE06-D3(BJ)": 4.8}}, {"state": "the adsorbed complex", "is": "a minimum off the path, the lowest that was found with the gas whole, which may lie at another site", "energy_eV": -0.24, "lengths_Å": {"Cl83–Cl84": 2.0, "Cl84–Cl78": 3.03, "Cl84–Cl77": 3.48}, "bonded_neighbours_Å": {"Cl77": "Si53 2.03", "Cl78": "Ge54 2.18", "Cl83": "Cl84 2.00", "Cl84": "Cl83 2.00"}, "hirshfeld_charges_e": {"Cl77": -0.05, "Cl78": -0.12, "Cl83": -0.01, "Cl84": -0.01}, "gap_eV": {"r²SCAN+rVV10": 1.47, "HSE06-D3(BJ)": 1.89}, "dipole_e_Å": -0.94}, {"state": "the path's start", "is": "a minimum", "energy_eV": -0.19, "lengths_Å": {"Si53–Cl83": 6.64, "Ge46–Cl84": 6.09, "Cl83–Cl84": 1.99, "Si53–Ge46": 2.43}}, {"state": "the saddle", "is": "a saddle", "energy_eV": 0.27, "lengths_Å": {"Si53–Cl83": 4.39, "Ge46–Cl84": 2.93, "Cl83–Cl84": 2.07, "Si53–Ge46": 2.59}, "angles_deg": {"Cl84–Cl83–Si53": 26, "Ge46–Si53–Cl83": 87, "Cl83–Cl84–Ge46": 170, "Si53–Ge46–Cl84": 58}, "bonded_neighbours_Å": {"Ge46": "Ge54 2.51, Ge33 2.51, Ge38 2.53, Si53 2.59", "Si53": "Cl77 2.05, Cl81 2.07, Cl84 2.67, Ge45 2.36, Ge46 2.59", "Cl83": "Cl84 2.07", "Cl84": "Cl83 2.07, Si53 2.67"}, "hirshfeld_charges_e": {"Ge46": 0.01, "Si53": 0.17, "Cl83": -0.03, "Cl84": 0.04}, "gap_eV": {"r²SCAN+rVV10": 1.13, "HSE06-D3(BJ)": 1.66}, "dipole_e_Å": -0.89}, {"state": "the path's end", "is": "a minimum", "energy_eV": -2.32, "lengths_Å": {"Si53–Cl83": 2.07, "Ge46–Cl84": 2.26, "Cl83–Cl84": 3.11, "Si53–Ge46": 4.31}, "bonded_neighbours_Å": {"Ge46": "Cl84 2.26, Ge33 2.41, Ge54 2.42, Ge38 2.47", "Si53": "Cl83 2.07, Cl77 2.07, Cl81 2.08, Cl84 2.69, Ge45 2.55", "Cl83": "Si53 2.07", "Cl84": "Ge46 2.26, Si53 2.69"}, "hirshfeld_charges_e": {"Ge46": 0.09, "Si53": 0.24, "Cl83": -0.11, "Cl84": -0.05}, "gap_eV": {"r²SCAN+rVV10": 1.56, "HSE06-D3(BJ)": 1.98}, "dipole_e_Å": -1.0, "other_bonds_since_the_reactants": "Si53–Cl84 formed"}]}, "structures": {"about": "Positions in Å of the reacting groups and the atoms that hold them, with the vacuum along +z. The minima and saddles are r²SCAN+rVV10's. The slab is periodic in its plane, so two bonded atoms may be printed a cell apart.", "the path's start": "Ge33 2.66 5.54 12.68; Ge38 -0.09 8.35 12.41; Ge45 -1.38 4.03 13.80; Ge46 1.12 7.00 14.02; Si53 -0.22 5.44 15.31; Ge54 2.16 8.92 15.15; Cl77 1.33 4.71 16.41; Cl81 -1.75 5.51 16.72; Cl83 4.18 6.84 20.08; Cl84 3.10 5.27 19.52", "the saddle": "Ge33 2.68 5.53 12.67; Ge38 -0.07 8.26 12.57; Ge45 -1.48 4.13 13.69; Ge46 1.23 6.86 14.23; Si53 -0.28 5.15 15.46; Ge54 2.23 8.97 15.16; Cl77 0.40 3.33 16.10; Cl81 -1.74 5.47 16.89; Cl83 2.30 5.73 18.96; Cl84 1.71 6.05 17.00", "the path's end": "Ge33 2.84 5.50 12.37; Ge38 -0.11 8.23 12.43; Ge45 -1.46 4.23 14.25; Ge46 1.56 6.99 13.75; Si53 -0.76 4.80 16.64; Ge54 2.30 8.90 15.06; Cl77 -0.40 2.77 16.86; Cl81 -2.63 5.27 17.44; Cl83 0.42 5.52 18.18; Cl84 1.50 5.32 15.27"}, "notes_on_the_results": {"doubts": ["The layer is crowded, with a Cl of the reacting atom 2.97 Å from another atom's, and the energies include that strain or its relief."]}, "run_times": ["search for the lowest product with the learned potential PET-MAD and D3(BJ), 2 runs (82 to 84 atoms): 144 to 228 s each on 16 vCPUs (Intel Xeon).", "relaxations with the learned potential PET-MAD and D3(BJ) (82 atoms): 147 s on 8 vCPUs (AMD EPYC).", "search for the step's paths with the learned potential PET-MAD and D3(BJ) (84 atoms): 5,158 s on 16 vCPUs (AMD EPYC).", "starts for a second search with the learned potential PET-MAD and D3(BJ) (84 atoms): 189 s on 8 vCPUs (AMD EPYC).", "searches for saddles and their ends with a learned potential, and not DFT (84 atoms): 183 s on one shared H100.", "first guesses at the step's saddles with the learned potential PET-MAD and D3(BJ) (84 atoms): 167 s on 16 vCPUs (AMD EPYC).", "relaxations with a learned potential, and not DFT (84 atoms): 52 s on one shared H100.", "checks of the proposed structures with the learned potential PET-MAD and D3(BJ) (84 atoms): 33 s on 8 vCPUs (AMD EPYC).", "single points of a molecule or a capped cluster in HSE06-D3(BJ), ωB97M-V, r²SCAN+rVV10, in a triple-zeta basis, in PySCF, 4 runs (20 to 22 atoms): 159 to 272 s each on 16 vCPUs (AMD EPYC, Intel Xeon).", "single points of a molecule or a capped cluster in HSE06-D3(BJ), ωB97M-V, r²SCAN+rVV10, in a triple-zeta basis, in PySCF (2 atoms): 11 s on 8 vCPUs (Intel Xeon)."]}